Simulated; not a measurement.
{"molecule": "ZnCl2(PH3)", "what": "The cross section and rate for the ionisation of dichloro(phosphine)zinc by electrons, with its polarisability, in the gas", "formula": "H3Cl2PZn", "ligands": {"PH3": "phosphine"}, "about": "Each species is calculated as one molecule in vacuum, in its lowest form found. Molecules are chosen to fill series, and some have never been made.", "series": ["The ions of MCl2(PH3), in the gas", "The ions of Zn(PH3)X2, in the gas", "The ions of ZnCl2L (L neutral), in the gas"], "method": {"structure": "The lowest form found of the neutral, a singlet, from starts that the learned potential OrbMol-v2 proposed. It was relaxed in ωB97X-D3(BJ), in PySCF.", "cross_section": "The binary-encounter-Bethe (BEB) model of Kim and Rudd (Phys. Rev. A 50, 3954), a formula with no fitted constant, on the binding and kinetic energies of Hartree–Fock orbitals from PySCF 2.15.1. Those are in def2-TZVP. The level with the largest share (94%) of the orbital that ωB97X-D3(BJ)'s ion lacks is moved to ωB97M-V's vertical ionisation energy, as is any that lies above that, and the others keep Hartree–Fock's energies, which are often too deep. The rates depend strongly on those levels, so they're rougher than the peak. It's the total over all the ions that a collision gives, but leaves out excitation followed by autoionisation. Orbitals of like energies are listed together. Atoms beyond Ne have that basis uncontracted, and SBKJC core potentials, after Huo and Kim (Chem. Phys. Lett. 319, 576). Ionisation from those cores is left out.", "on_G₀W₀'s_levels": "The same sum, on ωB97X-D3(BJ)'s orbitals in that basis, with their binding energies from PySCF's G₀W₀ (density-fitted, by analytic continuation), and with no level moved. Each estimates a band of the photoelectron spectrum, without spin–orbit coupling, though beyond about 20 eV a real band often breaks up into satellites. Levels that DFT puts deeper than 40 eV only keep DFT's energies, and are marked so. A level's make-up is Löwdin's, in the free atoms' orbitals.", "dipole_and_polarisability": "ωB97M-V without its VV10 term, in PySCF, with all electrons in x2c-TZVPPall and diffuse functions. The polarisability is the electronic part alone, from the dipole in small static fields."}, "checks_against_measurements": ["On 13 measured peak cross sections of main-group molecules (etchants, CO2 and halides of Si, Ga, Ge and Sn), BEB on Hartree–Fock's levels is off by a mean of 1.54 Å² (20.6%), and it misses the limits that were set beforehand (20% in values, 50% in their differences, and 85% of those with the right sign). Its mean signed error is -9.8%, and its largest is 3.71 Å². Its differences between related molecules are 38% off, and 10 of the 11 that are clearly not zero have the right sign. On those 13, BEB on G₀W₀'s levels is off by 22.7%, and misses the limits too. On 7 more (alcohols, oxides of nitrogen and C2H2), which are too few to judge, the two are off by 12.5% and 20.6%, or 16.1% and 19.5% with a rough value for SiMe4.", "The rates, and the cross sections away from the peak, aren't checked.", "On 240 measured photoelectron bands up to 20 eV, of 50 small closed-shell molecules with no metal (matched in order), G₀W₀ is off by a mean of 0.24 eV (1.6%) and at most 1.0 eV, which passes the limit of 3% that was set beforehand. On 58 measured first bands of closed shells, many with heavy atoms, G₀W₀ is off by a mean of 0.15 eV (1.3%) and at most 0.5 eV, which passes the limit of 3% that was set beforehand. Radicals' aren't checked.", "On 16 measured polarisabilities (of hydrides, halides, three metallocenes and OsO4), ωB97M-V is off by a mean of 0.31 Å³ (3.6%), which passes the limit of 6% that was set beforehand, as do its trends. It had no case like this one, so this counts as unchecked."], "vertical_ionisation_energy_eV": {"ωB97M-V": 10.45, "PBE0-D3(BJ)": 10.02, "r²SCAN-D4": 9.76, "B2GP-PLYP-D3(BJ)": 10.3, "CCSD(T)": 10.56}, "Hartree–Fock_orbitals_[binding_eV,kinetic_eV,electrons]": [[11.2, 32.0, 2, "moved to the ionisation energy"], [11.5, 27.9, 4], [11.9, 21.9, 2], [12.6, 24.5, 4], [14.6, 20.9, 2], [16.3, 17.2, 4], [22.6, 293.2, 10], [25.3, 15.7, 2], [28.1, 17.7, 2], [28.4, 23.8, 2], [107.2, 151.1, 6], [159.4, 79.1, 2]], "BEB_cross_section_Å²": {"12 eV": 0.292, "15 eV": 2.02, "20 eV": 5.21, "30 eV": 9.44, "50 eV": 12.8, "70 eV": 13.4, "100 eV": 12.9, "200 eV": 10.2, "500 eV": 6.14, "1000 eV": 3.79}, "its_peak": {"eV": 70, "Å²": 13.4}, "BEB_rate_coefficient_for_Maxwellian_electrons_m³_per_s": {"kT = 2 eV": {"value": 2.8e-16, "with_the_methods'_highest_and_lowest_ionisation_energies": [2.7e-16, 3.3e-16]}, "kT = 3 eV": {"value": 2.6e-15, "with_the_methods'_highest_and_lowest_ionisation_energies": [2.5e-15, 2.8e-15]}, "kT = 5 eV": {"value": 1.8e-14, "with_the_methods'_highest_and_lowest_ionisation_energies": [1.8e-14, 1.9e-14]}, "kT = 10 eV": {"value": 9.5e-14, "with_the_methods'_highest_and_lowest_ionisation_energies": [9.4e-14, 9.8e-14]}}, "on_G₀W₀'s_levels": {"G₀W₀_levels_[binding_eV,kinetic_eV,electrons,make-up]": [[10.6, 39.9, 2, "73% Cl 3p"], [10.9, 33.4, 4, "98% Cl 3p"], [11.3, 22.4, 2, "98% Cl 3p"], [12.0, 27.9, 4, "80% Cl 3p"], [13.9, 27.8, 2, "35% P 3p, 31% Cl 3p"], [15.7, 19.5, 4, "50% H 1s, 46% P 3p"], [17.7, 289.8, 10, "96% Zn 3d"], [22.8, 11.1, 2, "59% P 3s, 37% H 1s"], [23.8, 16.3, 2, "98% Cl 3s"], [24.1, 18.9, 2, "86% Cl 3s"], [91.3, 150.4, 6, "100% Zn 3p", "DFT's"], [138.6, 78.7, 2, "100% Zn 3s", "DFT's"]], "BEB_cross_section_Å²": {"12 eV": 0.454, "15 eV": 2.37, "20 eV": 5.7, "30 eV": 10.3, "50 eV": 13.9, "70 eV": 14.6, "100 eV": 14.1, "200 eV": 11.2, "500 eV": 6.8, "1000 eV": 4.22}, "its_peak": {"eV": 71, "Å²": 14.6}, "BEB_rate_coefficient_for_Maxwellian_electrons_m³_per_s": {"kT = 2 eV": 3.4e-16, "kT = 3 eV": 3e-15, "kT = 5 eV": 2e-14, "kT = 10 eV": 1e-13}, "agreement": "Its first level, at 10.62 eV, is 2% above ωB97M-V's vertical ionisation energy. Its peak is 9% above that on Hartree–Fock's levels, and its rate at kT = 3 eV is 16% above theirs."}, "in_ωB97M-V": {"dipole_moment_D": 5.73, "mean_polarisability_Å³": 12.2}, "atoms_in_ωB97X-D3(BJ)_Å": "Zn 0.000 0.000 0.000; Cl -0.626 -1.964 0.586; Cl -0.449 2.082 -0.156; P 2.293 -0.423 -0.893; H 3.194 -1.047 -0.014; H 2.377 -1.323 -1.968; H 3.112 0.609 -1.381", "run_times": ["ωB97X-D3(BJ) relaxations of a neutral species, with its vibrations, and its single points in four functionals and with spin–orbit coupling, and its ions at that structure, its Hartree–Fock orbitals and its dipole in small fields, in PySCF (7 atoms): 327 s on 4 vCPUs (AMD EPYC).", "ωB97X-D3(BJ) single points of a neutral and its cation, with the neutral's Hartree–Fock orbitals and G0W0 levels, in PySCF (7 atoms): 58 s on 4 vCPUs (Intel Xeon)."]}